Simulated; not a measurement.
{"step": "CH3O* → HCHO* + H*", "face": "Co(0001)", "about": "Part of a network of reactions for the thermal atomic layer deposition of Co on itself. The slab was cut from the crystal at rev-vdW-DF2's lattice (a = 2.478, c = 4.003 Å), and is 6.0 Å thick, with its lowest 50% of atoms held. It's a magnet in rev-vdW-DF2, with up to 1.7 μB on an atom, and the learned potentials that proposed its structures take no spin. In rev-vdW-DF2's tests of this slab with Cl, CO and an adatom, a finer k-mesh than the energies' moved an energy of adsorption by up to 0.02 eV (1.2%), a wider cell (where the site was the same) by 0.01 eV (0.7%), and more held layers by 0.02 eV (0.9%), where the percentages are of those energies' mean size. r²SCAN+rVV10 makes the clean slab a stronger magnet than rev-vdW-DF2 does (1.80 μB an atom against 1.67), and can stand apart on it: counted from CH₄ and H₂, it puts a C atom 0.67 eV higher, against at most 0.13 on the pure metals without spin.", "method": "Plane-wave PAW DFT in our DFT code. rev-vdW-DF2 made the structures and vibrations, from starts that learned potentials proposed, and r²SCAN+rVV10, optB88-vdW and RPBE are single points on those structures. optB88-vdW is close kin to rev-vdW-DF2, so their agreement shows little, and RPBE has no dispersion, so it binds large fragments too weakly. A star marks what is adsorbed. Each fragment is alone in its cell on a clean face, where a film that grows is crowded and rough. Energies are electronic, with no zero-point energy unless they say so. The slab is Co64, with its lowest 32 atoms held, in a cell of 0.85 nm² by 22.5 Å, with a dipole correction. Its k-mesh is 2×2 shifted for structures and 3×3 shifted for energies, which are extrapolated from a Gaussian smearing of 0.2 eV. Each energy had a search for lower electronic states. rev-vdW-DF2's also tested for a magnet, and the other methods have spin only where it found one. Wavenumbers are with the slab held still, so by the reduced mass the stretch of a bond to one of its atoms is too low, by up to about half where that atom is much the lighter. Reactants and products are each at their lowest found, and apart, from runs that aren't among those timed here. Atoms count as bonded within 1.22 times the sum of their covalent radii plus 0.1 Å, and hollows of different stacking aren't told apart.", "search": "The learned potential PET-MAD began 18 scans and 40 guesses with the bonds half made, and refined the lowest, which it also tried at 24 other places. Another learned potential climbed from 32 copies of the lowest tops. DFT tried 3 of the lowest paths, and a lower one may exist. Moves between sites and conformers are taken to be faster than the step. One calculator jumped between all these structures, which is the likely cause of any warning on its trajectory's energy.", "known_errors": ["Against 15 barriers of small molecules on Ru, Rh, Ir and NiAl, derived from measurements (three are those of functionals that match molecular beams, one of them RPBE), the mean absolute error was 0.41 eV (46% of the mean size) in rev-vdW-DF2, 0.50 (55%) in r²SCAN+rVV10, 0.35 (39%) in optB88-vdW and 0.16 (18%) in RPBE. On average rev-vdW-DF2 put the 7 from the gas 0.56 eV (77%) too low, the 5 splittings on the surface 0.29 eV (31%) too low and the 3 recombinations 0.28 eV (22%) too high. In rev-vdW-DF2, 29 differences between them of over 0.2 eV (0.87 on average) were 58% off, and 86% had the right sign. So rev-vdW-DF2 missed our pass mark (0.2 eV and 25%, with differences under 50% off and 85% right in sign). RPBE met it. Trends between faces are barely tested. No measured case had a halogen, a precursor or a large ligand, or was on Mo or a silicide.", "A random 162 steps were searched again on PET-MAD alone, about three times as hard and from another seed. In rev-vdW-DF2 its top was over 0.1 eV lower (about 14% of a typical barrier) in 24, and that much higher in 11. Only 10 of the lower ones were converged saddles that lead to the products, and those were at most 0.5 eV lower.", "As a test of the program alone, VASP made r²SCAN+rVV10 single points on the same structures for 1099 steps of smaller fragments without spin. Its barriers differed from our DFT code's by a mean 0.004 eV (0.6% of their mean size), and by at most 0.03."], "outcome": "The top is a saddle that was converged on DFT's forces, with a negative curvature along its mode. DFT relaxations from its two sides gave the structures before and after it. Those could stop at 0.05 eV/Å, so either may be a shelf and no true minimum.", "top_above_the_reactants_eV": {"rev-vdW-DF2": 0.9, "r²SCAN+rVV10": 0.94, "optB88-vdW": 1.0, "RPBE": 1.06, "range": "0.16 eV, 16% of their mean size (0.10 eV without RPBE)"}, "reaction_energy_eV": {"rev-vdW-DF2": 0.34, "r²SCAN+rVV10": 0.46, "optB88-vdW": 0.48, "RPBE": 0.56, "range": "0.22 eV, 48% of their mean size (0.14 eV without RPBE)", "signs": "agree"}, "rates": {"about": "By transition-state theory, at kT/h over the highest in free energy of the top and the two sides, with no tunnelling, diffusion or count of equivalent paths. Where two fragments meet, a constant is per site, and is to be multiplied by both coverages. The adsorbate's atoms vibrate harmonically on a rigid slab, with imaginary modes and those under 50 cm⁻¹ raised to that, which understates the entropy of what is loosely bound.", "°C": [200, 300, 400], "forward": {"rev-vdW-DF2_zero_point_change_to_the_top_eV": -0.17, "rev-vdW-DF2_prefactor_over_the_top_at_300_°C_per_s": "3.9e+12", "log10_rate_constant_per_s": {"rev-vdW-DF2": [4.8, 6.2, 7.2], "r²SCAN+rVV10": [4.4, 5.9, 6.9], "optB88-vdW": [3.7, 5.3, 6.5], "RPBE": [3.1, 4.8, 6.0], "range": [1.7, 1.4, 1.2], "range_without_RPBE": [1.1, 0.9, 0.7]}}, "backward": {"rev-vdW-DF2_zero_point_change_to_the_top_eV": 0.02, "rev-vdW-DF2_prefactor_over_the_top_at_300_°C_per_s": "1.9e+13", "log10_rate_constant_per_s": {"rev-vdW-DF2": [7.0, 8.2, 9.0], "r²SCAN+rVV10": [7.9, 8.9, 9.6], "optB88-vdW": [7.5, 8.6, 9.3], "RPBE": [7.7, 8.7, 9.5], "range": [0.9, 0.7, 0.6], "range_without_RPBE": [0.9, 0.7, 0.6]}}}, "in_rev-vdW-DF2": {"apart": {"CH3O*": "O to 3 Co", "HCHO*": "C to 2 Co; H to 1 Co; O to 2 Co", "H*": "H to 3 Co"}, "along_the_path": {"before": {"eV_against_the_top_on_the_structures_mesh": -0.87, "parting_C1–H3_Å": 1.1, "bonded": "O to 3 Co"}, "top": {"eV_against_the_top_on_the_structures_mesh": 0.0, "parting_C1–H3_Å": 1.54, "bonded": "C to 1 Co; H to 1 Co; O to 3 Co"}, "after": {"eV_against_the_top_on_the_structures_mesh": -0.45, "parting_C1–H3_Å": 2.42, "bonded": "C to 1 Co; H to 3 Co; O to 2 Co"}}, "at_the_top": {"bonds_to_the_slab_Å": {"C1–Co(s)": [2.07], "H3–Co(s)": [1.57], "O5–Co(s)": [2.01, 2.02, 2.15]}, "own_bonds_Å": {"C1–H2": 1.1, "C1–H4": 1.1, "C1–O5": 1.38}, "bader_charge_e": -0.59, "bader_charges_e": {"C1": 0.43, "H2": 0.06, "H3": -0.08, "H4": 0.06, "O5": -1.05}, "work_function_eV": {"clean": 5.21, "with_it": 4.59}, "d_band_centre_of_the_bonded_atoms_when_clean_eV": -1.39, "moment_of_the_cell_μB": {"clean": 106.89, "with_it": 106.56}, "largest_move_of_a_slab_atom_Å": 0.13, "wavenumbers_cm-1": "927i 136 154 224 298 319 453 877 996 1170 1177 1421 1729 2953 3039", "structure_Å": "C1 0.00 0.00 2.14; H2 -0.92 0.17 2.72; H3 -0.04 1.34 1.39; H4 0.93 0.19 2.70; O5 0.01 -1.22 1.50; Co(s) 0.00 0.42 0.12; Co(s) -1.29 -1.80 0.06; Co(s) 1.30 -1.80 0.06"}}, "run_times": ["a search for a fragment's poses with the learned potential PET-MAD (69 atoms): 316 s on 16 vCPUs (Intel Xeon).", "a search for a step's saddles with the learned potential PET-MAD (69 atoms): 1,474 s on 16 vCPUs (Intel Xeon).", "rev-vdW-DF2 search for a saddle and its ends in our DFT code, with the learned potential PET-MAD choosing the steps, 2 runs (69 atoms): 574 to 1,210 s each on 16 vCPUs (AMD EPYC, Intel Xeon).", "rev-vdW-DF2 relaxation of a slab in our DFT code (64 atoms): 82 s on 16 vCPUs (Intel Xeon).", "rev-vdW-DF2 single point on a slab in our DFT code, with a search for lower electronic states, 3 runs (64 to 69 atoms): 138 to 294 s each on 16 vCPUs (Intel Xeon).", "r²SCAN+rVV10 single point on a slab in our DFT code, with a search for lower electronic states, 2 runs (64 to 69 atoms): 241 to 562 s each on 16 vCPUs (AMD EPYC, Intel Xeon).", "optB88-vdW single point on a slab in our DFT code, with a search for lower electronic states, 2 runs (64 to 69 atoms): 146 to 277 s each on 16 vCPUs (AMD EPYC, Intel Xeon).", "RPBE single point on a slab in our DFT code, with a search for lower electronic states, 2 runs (64 to 69 atoms): 124 to 141 s each on 16 vCPUs (AMD EPYC).", "searches for saddles and their ends with a learned potential, and not DFT (69 atoms): 21 s on one shared H100.", "rev-vdW-DF2 force constants of an adsorbate by finite differences in our DFT code (69 atoms): 691 s on 16 vCPUs (Intel Xeon)."]}